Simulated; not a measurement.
{"material": "amorphous SiO₂/largely crystalline HfO₂ with an oxide layer of In, at 3.6×10¹⁴ cations/cm²", "family": "thinner and thicker dipole layers between amorphous silica and largely crystalline hafnia", "design": {"dopant": "In", "codopant": null, "share": 50, "cations": 4}, "added_cations_1e14_per_cm2": {"In": 3.63}, "method": "Learned potentials made this structure. NEP89 quenched the two films, and PET-MAD relaxed them, and then, with every mass set to 25 u, melted the middle of the stack at 5000 K, held it at 3200 K for 4.5 ps, cooled it to 1400 K in 9 ps and then to 100 K, and relaxed it. r²SCAN at 500 eV (PAW, Γ point, dipole correction) then relaxed it for up to 12 steps, towards 0.12 eV/Å. Atoms tagged 0 stayed where the potentials put them, and those tagged 2 moved as one body. The undoped stacks' and crystalline oxides' values were calculated beforehand in the DFT code, with the same PAW files. A threshold shift is the vacuum step of a blank, which is the same stack with a layer of HfO₂, less this stack's. The blank's layer has as many cations as this one. What HSE06 adds to the blank is taken from a blank with eight. No cell was tested for whether bonds still join the silica to the hafnia.", "check_against_measurements": "At this dose the method failed its check. With La, Al and Y, mean shifts from the blank were 0.165 V off, where predicting no shift gives 0.166, though the three came out in the measured order. From the stack with no layer, which wasn't the check's zero, they were 0.05 V off. The measured values were interpolated or scaled from other doses, and the other elements and quantities are unchecked at this one. No measured shift was compared for In.", "limits": "There is no silicon channel, gate metal or fixed charge, and the layer was put at the interface by hand. The potentials have no explicit long-range electrostatics. PET-MAD's energies favour large dipoles more than r²SCAN's do, so it probably exaggerates differences between layers. The slab's free faces can set its gap. The melt's height is fixed by an assumed volume for each oxide, which the added thickness mostly repeats.", "note": "This is one small glass. Its step scatters from glass to glass by 0.6 to 1.2 V, depending on the layer, so only the mean of many is a prediction. A state's shares are as the DFT code divides it among the atoms, and another division would give other shares.", "zero_of_the_shifts": "The blank only adds HfO₂ to HfO₂, which should shift nothing, yet its vacuum step lies 0.21 ± 0.05 V from that of the stack with no layer, for an unknown cause. So the zero of these shifts is unsure by about that much, and those from the blank were mostly more negative than the measured ones. This layer's mean shift is negative from the blank and positive from the stack with no layer, so the calculation doesn't show which way it moves a threshold.", "threshold_shift_of_all_cells_V": {"mean": -0.152, "standard_error": 0.062, "cells": 127, "mean_from_the_stack_with_no_layer": 0.06}, "r2SCAN": {"vacuum_step_hafnia_less_silica_eV": -1.628, "slab_gap_eV": 3.239, "highest_filled_state_shares": {"O": 0.95, "Si": 0.01, "Hf": 0.04, "In": 0.01}, "lowest_empty_state_shares": {"O": 0.5, "Si": 0.03, "Hf": 0.09, "In": 0.38}, "threshold_shift_V": 0.669, "largest_force_left_eV_per_angstrom": 0.112, "dopants": {"In": {"effective_coordination_number": 4.13, "oxygen_bond_angstrom": 2.114, "share_of_its_oxygens_on_Si": 0.4, "share_of_its_oxygens_on_Hf": 0.8}}, "Si_O_Si_bridges": 43, "oxygens_on_one_Si": 10, "O_O_bonds": 0}, "structure_from_the_learned_potentials": {"cell_angstrom": [10.5, 10.5, 28.0], "elements": "O O O Si O O Si Si O O O O O O Si O O Si Si O O O Si O O Si Si Si Si O O O Si Si O O O O O O O O O Si O Si O O O O O O Si Si Si O Si O Si O Si O O Si O Si Si O O O O O O O Hf O O O Hf O O O Hf O O O O Hf Hf Hf O Hf Hf Hf O Hf Hf O Hf O Hf Hf O O O Hf Hf O O O O O Hf O O O Hf O O O Hf Hf O Hf O Hf Hf O O O O O O O O O Hf O O O O O O O In O O O O In In O In O", "tags": "0010101110110011100001100000111101010111100011001100110001111111000011002121222112111212221121211121112122122111121222122221211111122211222212121111111111", "positions_angstrom": [[1.993, 1.491, 9.003], [4.124, 2.274, 7.606], [2.787, 9.316, 11.744], [9.264, 4.665, 6.082], [8.582, 9.372, 10.502], [5.684, 2.677, 5.575], [5.588, 10.395, 9.455], [2.848, 3.095, 11.513], [6.998, 0.819, 9.854], [8.797, 4.752, 7.637], [6.925, 8.152, 12.404], [0.934, 5.743, 9.794], [2.145, 7.383, 8.067], [10.11, 0.345, 8.759], [6.537, 5.653, 10.427], [0.297, 9.234, 12.605], [3.4, 3.375, 9.998], [0.971, 0.713, 7.996], [4.201, 2.12, 6.001], [4.209, 0.537, 5.638], [8.827, 8.846, 6.092], [6.797, 6.484, 16.861], [8.505, 0.059, 9.382], [0.707, 1.694, 6.713], [6.186, 9.282, 6.071], [2.077, 8.446, 6.834], [9.853, 7.606, 6.402], [4.667, 9.713, 6.459], [4.68, 2.087, 13.649], [4.484, 0.628, 12.884], [7.209, 4.795, 11.639], [6.588, 4.724, 9.089], [0.854, 7.152, 9.031], [8.649, 4.044, 11.59], [7.365, 2.613, 7.706], [5.079, 6.129, 10.905], [4.688, 10.034, 8.048], [5.956, 8.956, 10.116], [1.435, 6.864, 12.129], [0.862, 8.359, 10.14], [2.349, 1.53, 11.655], [10.065, 7.369, 8.028], [2.804, 2.816, 5.428], [7.881, 3.848, 8.623], [4.371, 0.516, 10.327], [7.908, 10.075, 15.405], [1.689, 9.894, 7.438], [1.978, 3.761, 7.705], [9.815, 5.193, 11.758], [7.548, 6.924, 10.142], [3.549, 8.567, 6.158], [7.71, 10.076, 8.095], [3.462, 0.326, 11.65], [0.852, 5.499, 11.402], [2.926, 2.761, 8.574], [8.186, 3.61, 5.409], [1.425, 3.113, 6.319], [3.929, 3.222, 12.715], [10.411, 9.788, 14.088], [8.827, 10.266, 14.087], [7.308, 8.373, 10.833], [6.872, 0.76, 15.617], [6.155, 2.632, 13.897], [1.357, 8.46, 11.681], [9.304, 6.249, 5.665], [7.235, 2.443, 6.083], [7.643, 9.903, 6.484], [7.726, 0.898, 5.793], [8.701, 3.442, 10.013], [1.714, 4.203, 11.829], [0.268, 4.088, 5.749], [0.856, 7.983, 5.85], [8.348, 4.82, 22.538], [9.543, 8.395, 18.855], [1.804, 3.068, 22.162], [7.928, 5.252, 14.492], [8.346, 1.321, 22.534], [0.332, 10.069, 20.777], [9.718, 8.318, 21.064], [1.425, 2.482, 17.378], [6.699, 3.21, 16.605], [0.33, 3.07, 20.775], [5.608, 8.206, 17.136], [3.651, 7.191, 13.91], [9.464, 4.755, 18.848], [3.055, 10.076, 20.579], [4.299, 8.278, 18.874], [1.804, 10.069, 22.165], [1.804, 6.567, 22.158], [7.055, 6.568, 22.166], [3.869, 1.253, 18.837], [2.849, 3.176, 18.534], [4.47, 8.32, 21.061], [3.036, 9.906, 18.404], [3.098, 8.32, 22.531], [8.221, 10.228, 18.554], [8.174, 6.454, 18.458], [4.624, 10.0, 16.949], [7.051, 3.068, 22.163], [0.863, 0.507, 14.492], [8.169, 3.064, 18.264], [7.849, 3.348, 14.67], [0.656, 1.319, 22.591], [8.766, 3.059, 12.86], [3.099, 4.818, 22.529], [9.718, 1.319, 21.063], [0.392, 8.404, 17.181], [5.907, 8.322, 22.591], [5.58, 3.067, 20.773], [3.926, 1.778, 15.088], [9.357, 1.38, 18.942], [8.946, 9.927, 16.696], [5.384, 1.463, 16.852], [3.057, 6.57, 20.575], [7.006, 8.479, 18.471], [5.583, 6.57, 20.776], [4.466, 1.318, 21.063], [0.657, 4.821, 22.588], [9.534, 6.564, 16.904], [8.306, 10.069, 20.58], [7.054, 10.069, 22.163], [9.716, 4.819, 21.064], [8.349, 8.319, 22.536], [5.477, 4.824, 17.159], [0.658, 8.316, 22.589], [2.812, 6.596, 18.476], [3.042, 5.879, 15.223], [4.664, 4.86, 15.294], [1.668, 4.282, 15.294], [1.722, 8.246, 18.804], [6.832, 1.233, 18.319], [8.305, 6.569, 20.58], [0.333, 6.568, 20.769], [5.906, 4.818, 22.588], [7.048, 8.654, 15.433], [1.716, 4.901, 18.493], [4.469, 4.818, 21.059], [5.904, 1.318, 22.589], [3.052, 3.064, 20.576], [3.097, 1.32, 22.539], [4.237, 4.944, 18.915], [8.302, 3.072, 20.579], [1.696, 6.829, 16.629], [5.585, 10.07, 20.77], [8.426, 7.051, 15.168], [1.595, 10.016, 17.061], [10.324, 8.414, 15.051], [4.196, 6.681, 16.913], [4.282, 3.127, 17.214], [5.063, 7.296, 12.553], [1.825, 2.039, 15.414], [6.992, 4.74, 18.649], [0.295, 4.59, 16.97], [9.178, 3.321, 16.433]]}, "structure_after_r2SCAN": {"cell_angstrom": [10.5, 10.5, 28.0], "elements": "O O O Si O O Si Si O O O O O O Si O O Si Si O O O Si O O Si Si Si Si O O O Si Si O O O O O O O O O Si O Si O O O O O O Si Si Si O Si O Si O Si O O Si O Si Si O O O O O O O Hf O O O Hf O O O Hf O O O O Hf Hf Hf O Hf Hf Hf O Hf Hf O Hf O Hf Hf O O O Hf Hf O O O O O Hf O O O Hf O O O Hf Hf O Hf O Hf Hf O O O O O O O O O Hf O O O O O O O In O O O O In In O In O", "tags": "0010101110110011100001100000111101010111100011001100110001111111000011002121222112111212221121211121112122122111121222122221211111122211222212121111111111", "positions_angstrom": [[1.993, 1.491, 9.003], [4.124, 2.274, 7.606], [2.914, 9.285, 11.671], [9.264, 4.665, 6.082], [8.611, 9.382, 10.483], [5.684, 2.677, 5.575], [5.615, 10.413, 9.437], [2.865, 3.096, 11.489], [7.025, 0.831, 9.846], [8.797, 4.752, 7.637], [6.969, 8.184, 12.402], [0.948, 5.745, 9.786], [2.145, 7.383, 8.067], [10.11, 0.345, 8.759], [6.556, 5.668, 10.426], [0.419, 9.344, 12.482], [3.41, 3.387, 9.982], [0.971, 0.713, 7.996], [4.201, 2.12, 6.001], [4.209, 0.537, 5.638], [8.827, 8.846, 6.092], [6.9, 6.593, 16.683], [8.52, 0.071, 9.373], [0.707, 1.694, 6.713], [6.186, 9.282, 6.071], [2.077, 8.446, 6.834], [9.853, 7.606, 6.402], [4.667, 9.713, 6.459], [4.76, 2.109, 13.561], [4.565, 0.633, 12.817], [7.247, 4.802, 11.619], [6.599, 4.73, 9.093], [0.854, 7.152, 9.031], [8.684, 4.053, 11.548], [7.365, 2.613, 7.706], [5.094, 6.148, 10.885], [4.688, 10.034, 8.048], [5.959, 8.983, 10.156], [1.46, 6.876, 12.114], [0.906, 8.367, 10.115], [2.384, 1.523, 11.642], [10.065, 7.369, 8.028], [2.804, 2.816, 5.428], [7.881, 3.848, 8.623], [4.396, 0.574, 10.272], [8.002, 10.175, 15.24], [1.689, 9.894, 7.438], [1.978, 3.761, 7.705], [9.836, 5.217, 11.738], [7.563, 6.944, 10.136], [3.549, 8.567, 6.158], [7.71, 10.076, 8.095], [3.52, 0.344, 11.602], [0.874, 5.503, 11.39], [2.926, 2.761, 8.574], [8.186, 3.61, 5.409], [1.425, 3.113, 6.319], [3.972, 3.231, 12.656], [10.483, 9.902, 13.942], [8.892, 10.346, 13.903], [7.348, 8.392, 10.831], [6.986, 0.869, 15.489], [6.226, 2.667, 13.789], [1.443, 8.466, 11.632], [9.304, 6.249, 5.665], [7.235, 2.443, 6.083], [7.643, 9.903, 6.484], [7.726, 0.898, 5.793], [8.729, 3.442, 9.986], [1.731, 4.202, 11.815], [0.268, 4.088, 5.749], [0.856, 7.983, 5.85], [8.468, 4.927, 22.348], [9.656, 8.491, 18.664], [1.923, 3.174, 21.972], [8.056, 5.288, 14.381], [8.465, 1.428, 22.344], [0.452, 10.175, 20.587], [9.838, 8.424, 20.873], [1.532, 2.542, 17.26], [6.803, 3.301, 16.466], [0.45, 3.176, 20.585], [5.71, 8.305, 16.958], [3.682, 7.353, 13.795], [9.589, 4.864, 18.66], [3.175, 10.182, 20.389], [4.412, 8.381, 18.693], [1.924, 10.175, 21.974], [1.924, 6.674, 21.968], [7.175, 6.675, 21.976], [4.014, 1.358, 18.638], [2.962, 3.289, 18.352], [4.59, 8.427, 20.87], [3.148, 10.012, 18.207], [3.218, 8.427, 22.34], [8.326, 10.338, 18.37], [8.286, 6.575, 18.266], [4.734, 10.092, 16.774], [7.171, 3.174, 21.973], [0.894, 0.645, 14.344], [8.279, 3.161, 18.104], [7.932, 3.394, 14.563], [0.775, 1.426, 22.4], [8.85, 3.038, 12.783], [3.218, 4.924, 22.338], [9.838, 1.425, 20.873], [0.504, 8.512, 16.991], [6.027, 8.429, 22.401], [5.7, 3.174, 20.582], [4.005, 1.81, 14.996], [9.473, 1.476, 18.761], [9.059, 10.044, 16.514], [5.473, 1.56, 16.714], [3.177, 6.677, 20.384], [7.114, 8.587, 18.288], [5.703, 6.677, 20.586], [4.585, 1.424, 20.873], [0.777, 4.928, 22.398], [9.628, 6.669, 16.702], [8.426, 10.175, 20.389], [7.173, 10.175, 21.972], [9.836, 4.926, 20.873], [8.468, 8.425, 22.346], [5.59, 4.931, 16.978], [0.777, 8.422, 22.399], [2.92, 6.709, 18.294], [3.148, 5.976, 15.054], [4.783, 4.98, 15.116], [1.768, 4.359, 15.153], [1.834, 8.364, 18.619], [6.941, 1.331, 18.174], [8.425, 6.675, 20.39], [0.452, 6.674, 20.579], [6.026, 4.925, 22.397], [7.141, 8.762, 15.289], [1.839, 5.007, 18.276], [4.589, 4.925, 20.868], [6.024, 1.424, 22.399], [3.171, 3.171, 20.385], [3.217, 1.427, 22.348], [4.355, 5.062, 18.735], [8.422, 3.179, 20.388], [1.794, 6.942, 16.45], [5.704, 10.176, 20.58], [8.491, 7.141, 14.955], [1.721, 10.117, 16.855], [10.41, 8.52, 14.884], [4.294, 6.786, 16.733], [4.387, 3.246, 17.032], [4.997, 7.545, 12.346], [1.904, 2.117, 15.294], [7.115, 4.857, 18.47], [0.381, 4.711, 16.778], [9.291, 3.381, 16.284]]}, "run_times": ["melt and quench of 2 cells with the learned potential PET-MAD, 64 runs (154 atoms): 1,990 to 5,156 s each on 4 vCPUs (AMD EPYC, Intel Xeon).", "r²SCAN relaxation, 127 runs (154 atoms): 94 to 569 s each on 16 vCPUs (AMD EPYC, Intel Xeon).", "HSE06 single point, 4 runs (154 atoms): 332 to 412 s each on 16 vCPUs (AMD EPYC)."]}